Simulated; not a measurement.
{"formula": "FeSe", "space_group": "C2/m", "property": "relaxed structure and ground state", "method": {"name": "RPBE", "program": "dft", "in_general": "The crystal is relaxed with density functional theory in a plane-wave PAW code, using RPBE, a GGA functional, with spin. DFT starts from a learned potential's guess (PET-MAD or PET-OMat) where that lies near the starting structure, and from the starting structure too where the guess goes far. A few collinear magnetic orders are tried wherever a moment survives, and the relaxation keeps the starting symmetry unless such an order lowers it. All this is at 0 K, for perfectly ordered crystals, without zero-point energy, spin–orbit coupling, a Hubbard U or long-range dispersion forces.", "caveats": ["The ground state's runs didn't search the filling of the open d or f shell, so a state of lower energy, perhaps with a gap, may have been missed."]}, "caution": "Some of these results are doubtful; see the notes after them.", "structure": {"cell": {"a": 16.046, "b": 5.428, "c": 5.334, "beta": 105.33}, "sites": [["Fe", "8j", 0.25, 0.25, 0.2467], ["Se", "4i", 0.1543, 0, 0.9239], ["Se", "4i", 0.3454, 0, 0.5759]], "relaxed_in": "RPBE", "starting_structure": "a measured one from the Crystallography Open Database", "before_relaxation": {"space_group": "P4/nmm", "origin_choice": 2, "cell": {"a": 3.774, "c": 5.522}, "sites": [["Fe", "2a", 0.75, 0.25, 0], ["Se", "2c", 0.25, 0.25, 0.2653]]}}, "values": {"volume_Å3_per_atom": 28.0, "density_g_per_cm3": 4.0, "formation_energy_eV_per_atom": -0.309, "band_gap_eV": 0.0, "magnetic_order": "antiferromagnetic", "net_spin_moment_μB_per_formula_unit": 0.0, "largest_atomic_spin_moment_μB": 2.38}, "measured": ["The calculation began from the structure of COD 4002152 (Greenfield et al., Chemistry of Materials, 2014, doi:10.1021/cm5041612)."], "notes_on_the_results": {"notes": ["Relaxed FeSe: space group C2/m, 8 atoms in the primitive cell, 28.00 Å³ per atom, 4.00 g/cm³", "The crystal began in space group P4/nmm with 4 atoms in the primitive cell, and lost some of that symmetry.", "Neighbours: Fe has 4 Se (2 at 2.40 and 2 at 2.42 Å) and 4 Fe (1 at 2.63, 1 at 2.70 and 2 at 2.71 Å) [FeSe₄ tetrahedron, angles 104 to 114°]. Se1 has 4 Fe at 2.40 Å. Se2 has 4 Fe at 2.42 Å.", "The strongest bonds, judged by their lengths, form layers, and the shortest contact between those is Se–Se at 5.22 Å.", "DFT ends in this structure both from the starting structure and from a learned potential's guess.", "Formation energy: −0.309 eV per atom, from ferromagnetic bcc Fe (space group Im-3m) and trigonal Se (space group P3_121).", "Magnetism: antiferromagnetic, with no net moment. Spins are parallel out to 2.63 Å, and opposed in all of the Fe–Fe pairs at 2.71 Å and in all at 3.78 Å. The moments within atomic spheres, whose radii are about 0.4 of each atom's shortest bond and so grow with it, are Fe ±2.38 μB.", "This is the lowest state found from 31 collinear starts. On one structure from earlier in the search, far from the final one, rougher runs with fewer k-points give the states these energies in meV per Fe, by the share of Fe–Fe pairs that are opposed: this order (3/4 at 2.69 Å and half at 7.76 Å), −348; half at 2.69 Å and all at 7.76 Å, −339; all at 2.69 Å and none at 7.76 Å, −286; all at 2.69 Å and all at 7.76 Å, −286; parallel (1.9 μB on Fe), 0. With each relaxed and with the full k-points, this state lies 183 meV per Fe below the state without moments. The list leaves out further states, from −256 up.", "Band gap (RPBE): none, or under 0.05 eV, as the valence and conduction bands touch or nearly do. They are at most 0.01 eV apart, and the search goes no further. The density of states at the Fermi level, averaged over about 0.1 eV, is 0.11 per eV per atom."], "on_the_method": {"caveats": ["Its layers, chains or molecules are all but unbound in this functional, so its volume probably depends on where the relaxation stopped."]}}, "run_times": {"this_calculation": ["RPBE single point, 41 runs: from 3 s (4 atoms, 576 k-points, light settings) to 27 s (16 atoms, 96 k-points, spin-polarised, light settings) on 4 vCPUs, summing to 5.6 min.", "RPBE single point, 4 runs (16 atoms, light settings): from 10 s (128 k-points, spin-polarised) to 30 s (144 k-points, spin-polarised) on 16 vCPUs, summing to 81 s.", "RPBE relaxation, 13 runs (4 atoms): from 6 s (150 k-points, spin-polarised, 2 steps) to 24 s (384 k-points, spin-polarised, 7 steps) on 4 vCPUs (AMD EPYC), summing to 3.7 min.", "RPBE relaxation, 6 runs (spin-polarised): from 7 s (8 atoms, 392 k-points, 4 steps) to 99 s (16 atoms, 108 k-points, 19 steps) on 16 vCPUs, summing to 2.7 min.", "RPBE single point with band energies, 2 runs (16 atoms, 225 k-points, spin-polarised): 20 s (bands at 32 k-points) and 49 s (bands at 158 k-points) on 16 vCPUs (AMD EPYC).", "Together these used 2.0 vCPU-hours."]}}